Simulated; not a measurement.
{"formula": "Ba2SeF2", "space_group": "Fddd", "property": "spin–orbit splittings at the band edges", "method": {"name": "r²SCAN with spin–orbit coupling", "program": "dft", "known_error": "In our tests on 11 semiconductors with no atom heavier than tellurium, r²SCAN's split-off energies were typically 5% under the measured ones (in Carrier and Wei, arXiv:cond-mat/0403409), while its gaps are usually too narrow, and its spin splittings have had only one test against measurement (Sakano et al., arXiv:1205.3005)."}, "notes": ["The bands, and so the gap, were made self-consistent with spin–orbit coupling, with no atom moved.", "The crystal has an inversion, which with time reversal keeps every level twofold, so no band's spins are split.", "Coordinates of k are in the reciprocal axes of the conventional cell.", "The remaining notes are on the crystal's structure and ground state.", "The gap in r²SCAN+rVV10 is typically 20 to 30% too narrow, by our tests."], "structure": {"origin_choice": 2, "cell": {"a": 8.483, "b": 11.006, "c": 11.098}, "sites": [["Ba", "16g", 0.125, 0.125, 0.4138], ["Se", "8a", 0.125, 0.125, 0.125], ["F", "16f", 0.125, 0.5006, 0.125]], "relaxed_in": "r²SCAN+rVV10", "starting_structure": "a calculated one from the Alexandria database"}, "values": {"r²SCAN_gap_without_the_coupling_eV": 3.08, "r²SCAN_gap_with_the_coupling_eV": 3.05, "valence_top_at": "near k = (0, 0, 0.79)", "conduction_bottom_at": "Γ", "valence_spin_splitting_meV": 0, "valence_spin_splitting_coefficient_α_eV_Å": 0, "conduction_spin_splitting_meV": 0, "conduction_spin_splitting_coefficient_α_eV_Å": 0}, "ground_state": {"method": "r²SCAN+rVV10", "program": "dft", "energy_above_hull_meV_per_atom": 78, "magnetic_order": "none"}, "notes_on_the_results": {"notes": ["Without the coupling, neither edge is a threefold level that lies clear of the other bands, so no split-off energy is given."]}, "run_times": {"this_property": ["r²SCAN single point, 2 runs (10 atoms): 6 s (32 k-points) and 17 s (192 k-points) on 4 vCPUs (AMD EPYC).", "r²SCAN single point with band energies, 3 runs (10 atoms, 32 k-points): from 6 s (bands at 7 k-points) to 17 s (bands at 46 k-points) on 4 vCPUs (AMD EPYC), summing to 34 s.", "r²SCAN+SOC single point with band energies (10 atoms, 32 k-points, with a search for the band edges over many further k-points): 12 s on 16 vCPUs (AMD EPYC).", "Together these used 7.0 vCPU-minutes."]}}